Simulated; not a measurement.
{"formula": "LaAg3Au", "space_group": "I4mm", "property": "relaxed structure and formation energy", "method": {"name": "r²SCAN", "program": "dft", "known_error": "On alloys and other crystals with few anions or none in our tests, it missed measured formation enthalpies by 0.05 eV per atom and volumes by 1.5% on average. Its competing phases and elements may have used any of our builds. Put on one zero, their energies agreed within 0.13 meV per atom in nine of ten, but about one magnetic run in fifty ended in another state."}, "notes": ["A learned potential took the relaxation's first steps, and DFT finished it. No distortion of lower symmetry was looked for, except any that an order of spins or orbitals brings, so the crystal may be unstable against one.", "The values with spin–orbit coupling rest on a further run, with no atom moved. All the others leave it out.", "The hull is built from a list of measured and predicted phases of these elements, in the same method. Most of those were relaxed by a learned potential and then loosely by DFT, which in a few left the potential's cell as it was.", "In our tests the cohesive energies of 22 transition metals missed by 0.4 eV per atom on average, and a compound carries its elements' errors in proportion.", "The states at the Fermi level are averaged over about 0.1 eV.", "A label such as Ag1 counts that element's sites, in the structure's order.", "The formation energy is relative to double hcp La, fcc Ag and fcc Au."], "caution": "Some of these results are doubtful; see the notes after them.", "structure": {"cell": {"a": 4.11, "c": 13.173}, "sites": [["La", "2a", 0, 0, 0], ["Ag", "2a", 0, 0, 0.3837], ["Ag", "4b", 0, 0.5, 0.241], ["Au", "2a", 0, 0, 0.5928]], "relaxed_in": "r²SCAN", "before_relaxation": {"source": "a calculated one from the Alexandria database", "space_group": "I4mm", "cell": {"a": 4.139, "c": 13.307}, "sites": [["La", "2a", 0, 0, 0], ["Ag", "2a", 0, 0, 0.3842], ["Ag", "4b", 0, 0.5, 0.2402], ["Au", "2a", 0, 0, 0.5916]]}}, "values": {"formation_energy_eV_per_atom": -0.327, "energy_above_hull_meV_per_atom": 56, "cohesive_energy_eV_per_atom": 3.52, "band_gap_eV": 0.0, "states_at_fermi_level_per_eV_per_atom": 0.41, "unenhanced_sommerfeld_coefficient_mJ_per_K2_per_mol_of_atoms": 0.96, "density_g_per_cm3": 9.84, "volume_Å3_per_atom": 22.25, "magnetic_order": "none", "formation_energy_with_spin_orbit_eV_per_atom": -0.334, "band_gap_with_spin_orbit_eV": 0.0, "states_at_fermi_level_with_spin_orbit_per_eV_per_atom": 0.41, "dimensions_of_bonding": 3, "is_polar": true, "nearest_neighbours_Å": {"Ag–Au": 2.76, "Ag–Ag": 2.78, "La–Au": 3.15}, "neighbours": {"La": "4 Au at 3.15 Å and 4 Ag at 3.29 Å", "Ag1": "1 Au at 2.76 Å, 4 Ag at 2.78 Å and 4 La at 3.29 Å", "Ag2": "6 Ag (2 at 2.78 and 4 at 2.91 Å) and 2 Au at 2.83 Å", "Au": "5 Ag (1 at 2.76 and 4 at 2.83 Å) and 4 La at 3.15 Å"}, "lowest_mixture_of_other_formulas": [{"formula": "La14Ag51", "space_group": "P-6", "share_of_atoms": 0.371, "formation_energy_eV_per_atom": -0.253, "structure_is_from": "the Materials Project"}, {"formula": "La3AgAu5", "space_group": "Cmcm", "share_of_atoms": 0.36, "formation_energy_eV_per_atom": -0.803, "structure_is_by_analogy": true}, {"formula": "Ag", "share_of_atoms": 0.269}], "energy_above_that_mixture_meV_per_atom": 56}, "notes_on_the_results": {"notes": ["Another structure of this formula, one from Alexandria in space group P2_1/m, lies 39 meV per atom below the crystal. That structure has a formation energy of −0.366 eV per atom and 21.5 Å³ per atom, and is listed with 10 atoms in its primitive cell. On its own mesh of k-points, that structure's gap is zero in r²SCAN.", "No lower state came from starting with parallel or opposed spins."]}, "run_times": {"relaxation_and_ground_state": ["The learned potential PET-MAD, first guess at the structure, which DFT may not use (5 atoms): 16 s on 4 vCPUs (AMD EPYC).", "r²SCAN single point, 8 runs: from 11 s (5 atoms, 100 k-points, spin-polarised) to 52 s (10 atoms, 144 k-points, spin-polarised, light settings) on 4 vCPUs (Intel Xeon), summing to 3.4 min.", "r²SCAN single point (10 atoms, 144 k-points, spin-polarised, light settings): 14 s on 16 vCPUs (AMD EPYC).", "r²SCAN relaxation (5 atoms, 400 k-points, 5 steps): 37 s on 4 vCPUs (Intel Xeon).", "r²SCAN single point with band energies (5 atoms, 400 k-points, bands at 184 k-points): 34 s on 4 vCPUs (Intel Xeon).", "r²SCAN single point with density of states (5 atoms, 147 k-points, 1,176-point k-mesh for the density of states): 24 s on 4 vCPUs (Intel Xeon).", "r²SCAN+SOC single point with density of states (5 atoms, 147 k-points, 1,176-point k-mesh for the density of states): 17 s on 16 vCPUs (Intel Xeon).", "Together these used 29 vCPU-minutes."]}}